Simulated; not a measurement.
{"formula": "Ru2HfSi", "space_group": "Fm-3m", "property": "point defect", "of": {"defect": "B on Si's site"}, "method": {"name": "HSE06 supercell at one k-point, with the atoms held where r²SCAN left them after a search in PBEsol, and corrected for its size", "program": "VASP 6.6.1, with our DFT code for the band gap and the permittivities, and pydefect 0.10.1 for the correction"}, "notes": ["Charges from +1 to −1 were calculated, in a supercell of 52 atoms whose images lie 9.7 Å apart. There, at one mean-value k-point, away from Γ, VASP relaxed nine defect structures with PBEsol, and then, with r²SCAN, the best at each charge that the defect held. A relaxation stops, often at its first step in the second functional, once it is predicted to gain under 4 meV more in the first or 8 meV in the second, and that gain is counted. One that runs out of steps may have up to 50 meV left. The size correction (after Kumagai and Oba) uses a static permittivity of 54. Across a direct gap of only 0.43 eV that permittivity may be too large, and so the correction too small.", "This method can miss carriers that trap themselves on low-spin Co in its oxides, so it may miss one on Ru here, and a shallow level may in truth be deep.", "Only the nearest neighbours are listed, so longer bonds may be left out.", "A shallow level's depth isn't the hybrid's own, since the model takes its mass and permittivity from the study in r²SCAN.", "The remaining notes are on the crystal's structure and ground state.", "In an intermetallic compound, boride, carbide or silicide of a transition metal, the gap in r²SCAN can be too wide as well as too narrow."], "caution": "Some of these results are doubtful; see the notes after them.", "values": {"host_band_gap_eV": 0.84, "stable_charges": [0, -1], "transition_levels": [{"charges": "0/-1", "above_valence_band_eV": 0.0, "below_conduction_band_eV": 0.84, "kind": "shallow acceptor"}]}, "structure": {"cell": {"a": 6.146}, "sites": [["Ru", "8c", 0.25, 0.25, 0.25], ["Hf", "4a", 0, 0, 0], ["Si", "4b", 0.5, 0.5, 0.5]], "relaxed_in": "r²SCAN", "starting_structure": "a calculated one from the Open Quantum Materials Database"}, "ground_state": {"method": "r²SCAN", "program": "our DFT code", "energy_above_hull_meV_per_atom": 0, "magnetic_order": "none"}, "notes_on_the_results": {"notes": ["VASP then ran HSE06 on two of the defect's structures and on the perfect cell, with the atoms held. Those are the states that were stable in r²SCAN or might become so, and the hybrid hasn't tested any other charge. The valence-band top is the perfect cell's highest level, moved by r²SCAN's step from its k-point to the true top, and the gap of 0.8 eV is HSE06's by our DFT code. These values leave out spin–orbit coupling, which narrows the ground state's gap by 0.04 eV.", "As the Fermi level rises through the gap, the defect's charge goes from 0 to −1. (0/−1) is shallow: no deeper state of its hole was found, and a hydrogen-like model with a calculated band mass of 0.22 free-electron masses binds it by under 0.01 eV. No positive state was found to be stable in the gap.", "Counting from the valence-band top, the study from r²SCAN's energies, in the same gap, has (0/−1) shallow, under 0.01 eV from the valence-band top by a hydrogen-like model.", "At a charge of −1, it has 4 Ru at 2.33 to 2.37 Å and 5 Hf at 2.59 to 3.11 Å, where Si had 8 Ru at 2.66 Å and 6 Hf at 3.07 Å (of which 4 Ru are now 3.01 to 3.07 Å away and 1 Hf is now 3.55 Å away), and lies 0.5 Å off the site.", "In HSE06 some of the charge is in a band at a charge of 0, so that state is left out.", "These further numbers aren't settled. A state at a charge of 0 isn't counted, since some of the charge is in a band. If it is counted, then by HSE06's own states, at 0 and −1, (0/−1) lies 0.59 eV inside the valence band. The energy of so spread a hole depends on the cell. At its one k-point, the perfect crystal's highest filled level lies 0.84 eV below the valence-band top, and the hole gains up to 0.17 eV by exchange with itself."], "on_the_method": {"known_error": "Only two deep acceptors' levels were checked, which were 0.06 and 0.13 eV deeper than measured."}}, "run_times": {"this_property": ["Our DFT code, r²SCAN single point (4 atoms, 6×6×6 k-mesh): 5 s on 4 vCPUs (Intel Xeon).", "Our DFT code, HSE06 single point (4 atoms, 6×6×6 k-mesh): 8 s on 16 vCPUs (Intel Xeon).", "Our DFT code, r²SCAN single point with band energies (4 atoms, 7×7×7 k-mesh, bands at 4 k-points): 5 s on 4 vCPUs (Intel Xeon).", "Our DFT code, r²SCAN DFPT Γ-point phonons, permittivity and Born charges with their ground state (4 atoms, 9×9×9 k-mesh, 14×14×14 k-mesh for the density and further k-points of its own for the field's response): 35 s on 4 vCPUs (AMD EPYC).", "pydefect, finite-size charge corrections, 8 runs: 2 to 3 s each on 4 vCPUs (AMD EPYC), summing to 19 s.", "Its runs, timed or not, include those on the perfect crystal, and the semilocal search for the defect's structures."]}}